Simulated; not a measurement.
{"subject": "BAs with Be on 6.25% of the B sites (2.3×10²¹ cm⁻³)", "series": ["Dopants on 6.25% of the B sites of BAs (2.3×10²¹ cm⁻³)", "Be on B in BAs"], "host": {"name": "BAs", "space_group": "F-43m", "conventional_vectors_ang": {"a": [4.784, 0.0, 0.0], "b": [0.0, 4.784, 0.0], "c": [0.0, 0.0, 4.784]}, "about": "Its lattice was relaxed beforehand in our DFT code, with r²SCAN.", "conduction_edge_at": "0.80 of the way from Γ to X", "valence_edge_at": "Γ"}, "cell": {"about": "One neutral dopant in a periodic cell with the undoped lattice, so the dopants form an ordered array, all of them substitutional, with no pairs, clusters or compensating defects. It doesn't show whether so much can be dissolved, or how much of it would be active in a real sample. In particular, one neutral dopant can't form a negative DX centre by taking another's electron.", "formula": "B15As16Be", "nearest_dopants_apart_ang": 8.3, "vectors_ang": [[-4.784, 4.784, 4.784], [4.784, -4.784, 4.784], [4.784, 4.784, -4.784]]}, "structure": {"method": "r²SCAN in VASP 6.6.1 (our patched build), on a k-mesh of 4×4×4, shifted off Γ, with our own optimiser. PBEsol first relaxed 6 starts with no symmetry in a cell of 64 atoms: the dopant on its site, with its neighbours moved out or in, with a bond broken in either of two ways, and shaken. r²SCAN then relaxed the lowest few there, each with the symmetry that it nearly had, and the best once more with no symmetry and a bond stretched. The lowest, and up to three others that might be lower at this concentration, were then relaxed in this cell. A form with less symmetry is taken only if it's lower by about 0.03 eV. In r²SCAN, a dopant whose valence differs from the replaced atom's began with a moment, and unless one is given lost it, or was lower without it. A hybrid's own relaxation, which wasn't run, might trap a carrier that this leaves free.", "site": "B site, beside 4 As", "point_group": "-43m", "keeps_the_site's_symmetry": true, "dopant's_move_ang": 0.0, "bonds_ang": ["As 2.138", "As 2.138", "As 2.138", "As 2.138"], "the_replaced_atom's_bonds_ang": ["As 2.072", "As 2.072", "As 2.072", "As 2.072"], "atoms_near_the_dopant_ang": ["Be 0.000 0.000 0.000", "As 1.234 -1.234 -1.234", "As -1.234 1.234 -1.234", "As -1.234 -1.234 1.234", "As 1.234 1.234 1.234", "B -0.013 -2.407 2.407", "B -0.013 2.407 -2.407", "B -2.407 -0.013 2.407", "B 2.407 2.407 0.013", "B 2.407 0.013 2.407", "B -2.407 2.407 -0.013", "B 0.013 2.407 2.407", "B 0.013 -2.407 -2.407", "B 2.407 -0.013 -2.407", "B 2.407 -2.407 -0.013", "B -2.407 0.013 -2.407", "B -2.407 -2.407 0.013", "As -1.185 1.185 3.585", "As -1.185 -1.185 -3.585", "As -1.185 -3.585 -1.185", "As -1.185 3.585 1.185", "As 1.185 -3.585 1.185", "As -3.585 -1.185 -1.185", "As 1.185 1.185 -3.585", "As 3.585 1.185 -1.185", "As 3.585 -1.185 1.185", "As 1.185 -1.185 3.585", "As -3.585 1.185 1.185", "As 1.185 3.585 -1.185"]}, "lattice_strain": {"method": "r²SCAN in VASP 6.6.1 (our patched build): the doped cell's stress, less the undoped cell's and corrected for the plane waves' cutoff and the forces left on its atoms, over the host's stiffness. This is the strain that would free the cell, to first order, averaged over the dopant's orientations. It includes the free carriers' own effect. The bands below are at the undoped lattice, and the gap's further change is the undoped host's under this strain, in r²SCAN.", "known_error": "Against measured lattices, for 17 dopants in Si, Ge, diamond, GaAs, GaSb and two oxides, the median error in the strain over the dopants' density was 0.25 Å³, or 9%, with every sign right, which passed our check. In those oxides, Nb's in SrTiO₃ was 1% too large, and Sn's in In₂O₃ 37% too small. It has no layered host.", "mean_linear_strain_percent": 0.407, "linear_strain_over_the_dopants'_density_ang3": 1.78, "gap's_further_change_eV": 0.013}, "bands": {"method": "Each method is a self-consistent run in VASP 6.6.1 (our patched build) on the structure above, with a Gaussian smearing of 0.08 eV and no spin–orbit coupling. Our own script unfolds its orbitals by projecting them on the host's Bloch states. A doped cell's band edge is where most of the weight of the host's edge state has gone, so the dopant's own states may lie in the gap beyond it. Where the dopant splits degenerate states, an edge or valley is the mean of those that fold onto one k-point of the cell. Changes are from the same cell with no dopant, and an edge's own shift is against the mean potential at the cores of the host's atoms beyond the dopant's neighbours. A share on an atom is that of the weight within all the atoms' spheres. Carriers count as free where over half of their orbital (or 35%, if that gives a whole number of them) lies on the host's few states nearest the edge, or nearly all on its nearest dozen, and the edge itself holds some. Two filled orbitals that share one such state evenly count as one. The plane waves reach 330 eV, with the PAW files As_GW, B_GW and Be_GW. The undoped host's Fermi surface for that many carriers comes from fine k-meshes of its primitive cell, in the same method, at 0 K, and gives the rigid bands' values. The unfolded band's shift and slope at 4 pairs of k-points then give the values with the dopant, and those with the same carriers in a uniform background in its place. Those points lie away from the array's Bragg planes, on HSE06's surface for the nearest of 0.5, 1, 2 or 3 carriers in the cell. An ordered array also slows an orbital just by mixing in the host's states that it folds nearby, as a random alloy wouldn't. So the slope is divided by that which the same mixture of up to 14 of the nearest would have in the rigid bands. The Fermi level and the edges keep the array's repulsion between those states, except among nearly level ones, whose mean is taken. The optical mass is ne²/ε₀ωp², with ωp unscreened, so a measured plasma edge lies lower by about √ε∞. It has no enhancement by phonons. None of these functionals has the carriers' dynamical screening, which narrows a real doped crystal's gap, and only the hybrid has part of their exchange. The array folds host states near the valence edge onto each other, and the dopant's self-consistent potential mixes them. The scattering potential is the root-mean-square matrix element between those that first become nearly level, about 0.52 eV from the edge and 0.93 Å⁻¹ apart, times the cell's volume. Where a second band is nearly level at the same wavevector, the mean includes the element with it too, which may be zero by symmetry. In the Born approximation the rate of scattering between them goes as its square. It isn't a mobility, and says nothing of scattering between other states. It's left out where the dopant mixes them strongly with further levels.", "known_error": "The masses missed our check against measured plasma energies: for 10 pairs of host and dopant, HSE06's median error was 32%, and the meta-GGAs' 19 to 34%. In HSE06, Mo in In₂O₃ got no mass, and counts as a miss. P in Ge was within 1%, Sn in In₂O₃ about 10% too light, C in GaAs 45% too heavy, and Nb in SrTiO₃ 65% too light. Two labs' masses for Al in ZnO themselves differ by a factor of 1.8. The rise of the absorption edge, or of the Fermi level over the valence edge, missed our check: for 10 donors in oxides and GaN, HSE06's was always above the measured one, by a median of 0.24 eV, or 82%, and the meta-GGAs' by 0.23 to 0.29 eV. It had the right order in 39 of the 41 pairs of one lab's samples that differ by over 0.05 eV. The gap's narrowing by carriers missed our check: for Si in β-Ga₂O₃ and Zn in GaAs, HSE06 gave only about 12% of that inferred from measurements, and the meta-GGAs about 5%. In our tests on F in ZnO and Al in Si, a cutoff of 620 eV with finer grids moved the meta-GGAs' change of gap, Fermi level and mass by at most 1%. For Al in 54 atoms of Si, a finer k-mesh moved HSE06's by 3%, 1% and under 1%. The array's shape matters. For 147 dopants in two shapes of cell, scaled to one concentration, r²SCAN's change of gap differed by a median of 0.012 eV (28% of it), and for one in ten by over 0.04 eV, or more than its own size. Between two shapes of cell, for 120 donors and acceptors in r²SCAN, the dopant's effect on the Fermi level differed by a median of 0.006 eV (2% of its depth), and for one in ten by over 0.04 eV (9%). Its effect on the mass differed by under 4% of the mass for nine in ten.", "HSE06, a screened hybrid": {"k_mesh": "3×3×3, through Γ", "spin": "It was run without spin.", "outcome": "Each dopant gives 1 free hole to the host's valence band, or 2.3×10²¹ cm⁻³.", "undoped_gap_eV": 1.82, "gap_change_eV": -0.149, "conduction_edge": {"shift_eV": 0.158, "weight_kept_percent": 98, "on_the_dopant_percent": 1.8}, "valence_edge": {"shift_eV": 0.308, "weight_kept_percent": 95, "on_the_dopant_percent": 4.0}, "free_holes": {"with_the_dopant": {"fermi_level_below_the_valence_edge_eV": 0.57, "fermi_level_below_the_conduction_edge_eV": 2.241, "optical_mass_in_electron_masses": 0.375, "unscreened_plasma_energy_eV": 2.9}, "undoped_in_a_uniform_background": {"gap_change_eV": -0.035, "fermi_level_below_the_valence_edge_eV": 0.612, "optical_mass_in_electron_masses": 0.371, "unscreened_plasma_energy_eV": 2.91}, "undoped_with_rigid_bands": {"fermi_level_below_the_valence_edge_eV": 0.592, "optical_mass_in_electron_masses": 0.377, "unscreened_plasma_energy_eV": 2.89, "states_at_the_fermi_level_per_eV_cm3": 6.4e+21}}, "band_at_the_fermi_surface": {"slope_over_the_undoped_band's": 1.0, "at_each_pair_of_k_points": [1.01, 1.01, 1.0, 1.0], "with_only_the_seven_nearest_put_down_to_the_array": 0.99, "with_the_array's_own_slowing": 0.95, "weight_kept_percent": 84, "on_the_dopant_percent": 5.3, "mostly_in_its_shell": "p", "on_the_replaced_atom_when_undoped_percent": 2.8}, "scattering_potential_for_holes_eV_ang3": 83.0, "notes": ["The dopant's effect on the Fermi level's depth is uncertain, as another method's note shows."]}, "r²SCAN, a meta-GGA": {"k_mesh": "6×6×6, shifted off Γ", "spin": "It was run without spin.", "outcome": "Each dopant gives 1 free hole to the host's valence band, or 2.3×10²¹ cm⁻³.", "undoped_gap_eV": 1.364, "gap_change_eV": -0.065, "conduction_edge": {"shift_eV": 0.156, "weight_kept_percent": 97, "on_the_dopant_percent": 1.7}, "valence_edge": {"shift_eV": 0.221, "weight_kept_percent": 95, "on_the_dopant_percent": 3.8}, "free_holes": {"with_the_dopant": {"fermi_level_below_the_valence_edge_eV": 0.556, "fermi_level_below_the_conduction_edge_eV": 1.855, "optical_mass_in_electron_masses": 0.383, "unscreened_plasma_energy_eV": 2.87}, "undoped_in_a_uniform_background": {"gap_change_eV": 0.038, "fermi_level_below_the_valence_edge_eV": 0.593, "optical_mass_in_electron_masses": 0.378, "unscreened_plasma_energy_eV": 2.89}, "undoped_with_rigid_bands": {"fermi_level_below_the_valence_edge_eV": 0.596, "optical_mass_in_electron_masses": 0.376, "unscreened_plasma_energy_eV": 2.89, "states_at_the_fermi_level_per_eV_cm3": 6.4e+21}, "rigid_bands'_change_with_spin_orbit_coupling": {"fermi_level's_depth_eV": 0.065, "optical_mass_percent": 6}}, "band_at_the_fermi_surface": {"slope_over_the_undoped_band's": 0.98, "at_each_pair_of_k_points": [0.98, 0.98, 0.98, 0.98], "with_only_the_seven_nearest_put_down_to_the_array": 0.97, "with_the_array's_own_slowing": 0.93, "weight_kept_percent": 85, "on_the_dopant_percent": 5.2, "mostly_in_its_shell": "p", "on_the_replaced_atom_when_undoped_percent": 2.8}, "scattering_potential_for_holes_eV_ang3": 75.0, "notes": ["The dopant's effect on the Fermi level's depth is uncertain. Against the uniform background it's -0.04 eV by the sampled k-points, but -0.07 eV by the two cells' own k-meshes, of a depth of 0.56 eV."]}, "TASK, a meta-GGA made for band gaps": {"k_mesh": "6×6×6, shifted off Γ", "spin": "It was run without spin.", "outcome": "Each dopant gives 1 free hole to the host's valence band, or 2.3×10²¹ cm⁻³.", "undoped_gap_eV": 1.574, "gap_change_eV": -0.065, "conduction_edge": {"shift_eV": 0.166, "weight_kept_percent": 97, "on_the_dopant_percent": 1.6}, "valence_edge": {"shift_eV": 0.231, "weight_kept_percent": 95, "on_the_dopant_percent": 3.3}, "free_holes": {"with_the_dopant": {"fermi_level_below_the_valence_edge_eV": 0.626, "fermi_level_below_the_conduction_edge_eV": 2.134, "optical_mass_in_electron_masses": 0.347, "unscreened_plasma_energy_eV": 3.01}, "undoped_in_a_uniform_background": {"gap_change_eV": 0.039, "fermi_level_below_the_valence_edge_eV": 0.667, "optical_mass_in_electron_masses": 0.34, "unscreened_plasma_energy_eV": 3.04}, "undoped_with_rigid_bands": {"fermi_level_below_the_valence_edge_eV": 0.669, "optical_mass_in_electron_masses": 0.339, "unscreened_plasma_energy_eV": 3.05, "states_at_the_fermi_level_per_eV_cm3": 5.8e+21}}, "band_at_the_fermi_surface": {"slope_over_the_undoped_band's": 0.98, "at_each_pair_of_k_points": [0.98, 0.98, 0.98, 0.98], "with_only_the_seven_nearest_put_down_to_the_array": 0.97, "with_the_array's_own_slowing": 0.93, "weight_kept_percent": 85, "on_the_dopant_percent": 4.6, "mostly_in_its_shell": "p", "on_the_replaced_atom_when_undoped_percent": 2.6}, "scattering_potential_for_holes_eV_ang3": 78.0, "notes": ["The dopant's effect on the Fermi level's depth is uncertain. Against the uniform background it's -0.04 eV by the sampled k-points, but -0.08 eV by the two cells' own k-meshes, of a depth of 0.63 eV."]}, "LAK, a meta-GGA made for gaps and bonding": {"k_mesh": "6×6×6, shifted off Γ", "spin": "It was run without spin.", "outcome": "Each dopant gives 1 free hole to the host's valence band, or 2.3×10²¹ cm⁻³.", "undoped_gap_eV": 1.714, "gap_change_eV": -0.078, "conduction_edge": {"shift_eV": 0.159, "weight_kept_percent": 98, "on_the_dopant_percent": 1.7}, "valence_edge": {"shift_eV": 0.238, "weight_kept_percent": 95, "on_the_dopant_percent": 4.2}, "free_holes": {"with_the_dopant": {"fermi_level_below_the_valence_edge_eV": 0.546, "fermi_level_below_the_conduction_edge_eV": 2.182, "optical_mass_in_electron_masses": 0.392, "unscreened_plasma_energy_eV": 2.83}, "undoped_in_a_uniform_background": {"gap_change_eV": 0.036, "fermi_level_below_the_valence_edge_eV": 0.587, "optical_mass_in_electron_masses": 0.386, "unscreened_plasma_energy_eV": 2.85}, "undoped_with_rigid_bands": {"fermi_level_below_the_valence_edge_eV": 0.59, "optical_mass_in_electron_masses": 0.384, "unscreened_plasma_energy_eV": 2.86, "states_at_the_fermi_level_per_eV_cm3": 6.5e+21}}, "band_at_the_fermi_surface": {"slope_over_the_undoped_band's": 0.98, "at_each_pair_of_k_points": [0.98, 0.98, 0.98, 0.98], "with_only_the_seven_nearest_put_down_to_the_array": 0.97, "with_the_array's_own_slowing": 0.92, "weight_kept_percent": 84, "on_the_dopant_percent": 5.6, "mostly_in_its_shell": "p", "on_the_replaced_atom_when_undoped_percent": 2.8}, "scattering_potential_for_holes_eV_ang3": 79.0, "notes": ["The dopant's effect on the Fermi level's depth is uncertain. Against the uniform background it's -0.04 eV by the sampled k-points, but -0.08 eV by the two cells' own k-meshes, of a depth of 0.55 eV."]}, "agreement": "The methods agree on the number of free carriers. At the undoped lattice the gap narrows in HSE06, r²SCAN, TASK and LAK. Against the rigid bands', the optical mass changes by no more than 8% in HSE06, r²SCAN, TASK and LAK."}, "run_times": ["PBEsol relaxation of a doped cell in VASP, 6 runs (64 atoms): 118 to 308 s each on 8 vCPUs (AMD EPYC, Intel Xeon).", "r²SCAN relaxation of a doped cell in VASP (64 atoms): 253 s on 16 vCPUs (AMD EPYC).", "r²SCAN relaxation of a doped cell in VASP (64 atoms): 755 s on 32 vCPUs (Intel Xeon).", "r²SCAN relaxation of a doped cell in VASP (32 atoms): 203 s on 8 vCPUs (AMD EPYC).", "r²SCAN bands of the doped cell in VASP (32 atoms): 277 s on 8 vCPUs (AMD EPYC).", "r²SCAN stress of the doped cell in VASP (32 atoms): 245 s on 8 vCPUs (AMD EPYC).", "r²SCAN stress of the undoped cell in VASP (32 atoms): 250 s on 8 vCPUs (AMD EPYC).", "r²SCAN bands of the undoped cell in VASP (32 atoms): 240 s on 8 vCPUs (AMD EPYC).", "r²SCAN bands of the undoped cell with carriers in a uniform background in VASP (32 atoms): 227 s on 8 vCPUs (AMD EPYC).", "TASK bands of the doped cell in VASP (32 atoms): 231 s on 8 vCPUs (AMD EPYC).", "TASK bands of the undoped cell in VASP (32 atoms): 150 s on 8 vCPUs (AMD EPYC).", "TASK bands of the undoped cell with carriers in a uniform background in VASP (32 atoms): 160 s on 8 vCPUs (AMD EPYC).", "LAK bands of the doped cell in VASP (32 atoms): 233 s on 8 vCPUs (AMD EPYC).", "LAK bands of the undoped cell in VASP (32 atoms): 317 s on 8 vCPUs (AMD EPYC).", "LAK bands of the undoped cell with carriers in a uniform background in VASP (32 atoms): 230 s on 8 vCPUs (AMD EPYC).", "HSE06 bands of the doped cell in VASP (32 atoms): 596 s on 32 vCPUs (AMD EPYC).", "HSE06 bands of the undoped cell in VASP (32 atoms): 444 s on 32 vCPUs (AMD EPYC).", "HSE06 bands of the undoped cell with carriers in a uniform background in VASP (32 atoms): 646 s on 32 vCPUs (Intel Xeon)."]}